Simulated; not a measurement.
{"formula": "Mg5Pd", "space_group": "P4/mmm", "property": "relaxed structure and formation energy", "method": {"name": "r²SCAN", "program": "dft", "known_error": "On alloys and other crystals with few anions or none in our tests, it missed measured formation enthalpies by 0.05 eV per atom and volumes by 1.5% on average. Its competing phases and elements may have used any of our builds. Put on one zero, their energies agreed within 0.13 meV per atom in nine of ten, but about one magnetic run in fifty ended in another state."}, "notes": ["A learned potential took the relaxation's first steps, and DFT finished it. No distortion of lower symmetry was looked for, except any that an order of spins or orbitals brings, so the crystal may be unstable against one.", "The hull is built from a list of measured and predicted phases of these elements, in the same method. Most of those were relaxed by a learned potential and then loosely by DFT, which in a few left the potential's cell as it was.", "In our tests the cohesive energies of 22 transition metals missed by 0.4 eV per atom on average, and a compound carries its elements' errors in proportion.", "The states at the Fermi level are averaged over about 0.1 eV.", "A label such as Mg1 counts that element's sites, in the structure's order.", "The formation energy is relative to hcp Mg and fcc Pd (ferromagnetic in r²SCAN, unlike the real metal; the moments lower that metal by about 10 meV per Pd atom)."], "caution": "Some of these results are doubtful; see the notes after them.", "structure": {"cell": {"a": 3.251, "c": 11.434}, "sites": [["Mg", "1a", 0, 0, 0], ["Mg", "2g", 0, 0, 0.3707], ["Mg", "2h", 0.5, 0.5, 0.185], ["Pd", "1d", 0.5, 0.5, 0.5]], "relaxed_in": "r²SCAN", "before_relaxation": {"source": "a calculated one from the Alexandria database", "space_group": "P4/mmm", "cell": {"a": 3.306, "c": 11.194}, "sites": [["Mg", "1a", 0, 0, 0], ["Mg", "2g", 0, 0, 0.3689], ["Mg", "2h", 0.5, 0.5, 0.1848], ["Pd", "1d", 0.5, 0.5, 0.5]]}}, "values": {"formation_energy_eV_per_atom": -0.249, "energy_above_hull_meV_per_atom": 39, "cohesive_energy_eV_per_atom": 2.36, "band_gap_eV": 0.0, "states_at_fermi_level_per_eV_per_atom": 0.29, "unenhanced_sommerfeld_coefficient_mJ_per_K2_per_mol_of_atoms": 0.69, "density_g_per_cm3": 3.13, "volume_Å3_per_atom": 20.15, "magnetic_order": "none", "dimensions_of_bonding": 3, "is_polar": false, "nearest_neighbours_Å": {"Mg–Pd": 2.73, "Mg–Mg": 2.96}, "neighbours": {"Mg1": "12 Mg (8 at 3.12 and 4 at 3.25 Å) [cuboctahedron]", "Mg2": "4 Pd at 2.73 Å and 9 Mg (1 at 2.96, 4 at 3.13 and 4 at 3.25 Å)", "Mg3": "12 Mg (4 at 3.12, 4 at 3.13 and 4 at 3.25 Å)", "Pd": "8 Mg at 2.73 Å [cube]"}, "shortest_distances_of_other_pairs_Å": {"Pd–Pd": 3.25}, "lowest_mixture_of_other_formulas": [{"formula": "Mg26Pd7", "space_group": "Fm-3", "share_of_atoms": 0.786, "formation_energy_eV_per_atom": -0.366, "structure_is_by_analogy": true}, {"formula": "Mg", "share_of_atoms": 0.214}], "energy_above_that_mixture_meV_per_atom": 39}, "notes_on_the_results": {"notes": ["Learned potentials relaxed some other structures of this formula and put them higher, and DFT didn't calculate them, so one may still be lower. The nearest is in space group P-62m, and is estimated to lie about 30 meV per atom higher.", "The relaxed crystal is itself among the listed phases, one from Alexandria.", "No moments survive from a start with parallel spins."]}, "run_times": {"relaxation_and_ground_state": ["The learned potential PET-MAD, first guess at the structure, which DFT may not use (6 atoms): 12 s on 4 vCPUs (AMD EPYC).", "r²SCAN single point, 4 runs (6 atoms): from 5 s (256 k-points, light settings) to 12 s (726 k-points) on 4 vCPUs (AMD EPYC), summing to 33 s.", "r²SCAN relaxation (6 atoms, 324 k-points, 5 steps): 12 s on 4 vCPUs (AMD EPYC).", "r²SCAN single point with band energies (6 atoms, 392 k-points, bands at 164 k-points): 14 s on 4 vCPUs (AMD EPYC).", "Together these used 4.7 vCPU-minutes."]}}